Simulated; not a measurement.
{"formula": "MgCd4Te5", "space_group": "R3m", "property": "relaxed structure and formation energy", "method": {"name": "r²SCAN+rVV10", "program": "dft", "known_error": "On compounds with a large volume per atom in our tests, it missed measured formation enthalpies by 0.06 eV per atom and volumes by 1.7% on average. Its competing phases and elements may have used one too. Put on one zero, their energies agreed within 0.13 meV per atom in nine of ten, but about one magnetic run in fifty ended in another state."}, "notes": ["A learned potential took the relaxation's first steps, and DFT finished it. No distortion of lower symmetry was looked for, except any that an order of spins or orbitals brings, so the crystal may be unstable against one.", "The values with spin–orbit coupling rest on a further run, with no atom moved. All the others leave it out.", "The hull is built from a list of measured and predicted phases of these elements, in the same method. Most of those were relaxed by a learned potential and then loosely by DFT, which in a few left the potential's cell as it was.", "A label such as Cd1 counts that element's sites, in the structure's order.", "The formation energy is relative to hcp Mg, hcp Cd and trigonal Te.", "Our list of phases has no other structure of this formula, so none was compared.", "The gap in r²SCAN+rVV10 is typically 20 to 30% too narrow, by our tests.", "With spin–orbit coupling a gap in r²SCAN+rVV10 is usually too narrow, so it needn't be nearer the real one than the gap without."], "structure": {"cell": {"a": 4.601, "c": 56.287}, "sites": [["Mg", "3a", 0, 0, 0], ["Cd", "3a", 0, 0, 0.1998], ["Cd", "3a", 0, 0, 0.3991], ["Cd", "3a", 0, 0, 0.6001], ["Cd", "3a", 0, 0, 0.7995], ["Te", "3a", 0, 0, 0.1496], ["Te", "3a", 0, 0, 0.3488], ["Te", "3a", 0, 0, 0.5499], ["Te", "3a", 0, 0, 0.7493], ["Te", "3a", 0, 0, 0.9504]], "relaxed_in": "r²SCAN+rVV10", "before_relaxation": {"source": "a calculated one from the Alexandria database", "space_group": "R3m", "cell": {"a": 4.663, "c": 57.044}, "sites": [["Mg", "3a", 0, 0, 0], ["Cd", "3a", 0, 0, 0.1997], ["Cd", "3a", 0, 0, 0.3988], ["Cd", "3a", 0, 0, 0.6002], ["Cd", "3a", 0, 0, 0.7993], ["Te", "3a", 0, 0, 0.1495], ["Te", "3a", 0, 0, 0.3485], ["Te", "3a", 0, 0, 0.55], ["Te", "3a", 0, 0, 0.7491], ["Te", "3a", 0, 0, 0.9506]]}}, "values": {"formation_energy_eV_per_atom": -0.618, "energy_above_hull_meV_per_atom": 1, "cohesive_energy_eV_per_atom": 2.58, "band_gap_eV": 1.4, "gap_is_direct": true, "least_direct_gap_eV": 1.4, "density_g_per_cm3": 5.37, "volume_Å3_per_atom": 34.4, "magnetic_order": "none", "formation_energy_with_spin_orbit_eV_per_atom": -0.61, "band_gap_with_spin_orbit_eV": 1.14, "least_direct_gap_with_spin_orbit_eV": 1.14, "dimensions_of_bonding": 3, "is_polar": true, "nearest_neighbours_Å": {"Mg–Te": 2.79, "Cd–Te": 2.82}, "neighbours": {"Mg": "4 Te (1 at 2.79 and 3 at 2.80 Å) [MgTe₄ tetrahedron]", "Cd1, Cd2, Cd3 and Cd4": "4 Te at 2.82 to 2.83 Å [CdTe₄ tetrahedron]", "Te1, Te3 and Te4": "4 Cd at 2.82 Å", "Te2": "3 Mg at 2.80 Å and 1 Cd at 2.83 Å", "Te5": "1 Mg at 2.79 Å and 3 Cd at 2.82 Å"}, "lowest_mixture_of_other_formulas": [{"formula": "CdTe", "space_group": "F-43m", "share_of_atoms": 0.8, "formation_energy_eV_per_atom": -0.517, "structure_is_from": "the Materials Project"}, {"formula": "MgTe", "space_group": "P6_3mc", "share_of_atoms": 0.2, "formation_energy_eV_per_atom": -1.029, "structure_is_from": "the Materials Project"}], "energy_above_that_mixture_meV_per_atom": 1}, "notes_on_the_results": {"notes": ["Through its 4 Te, Mg shares corners with 6 Mg (Mg–Te–Mg 111°) and 6 Cd. Through their 4 Te, Cd1 and Cd4 each share corners with 12 Cd (Cd–Te–Cd 109 to 110°). Through their 4 Te, Cd2 and Cd3 each share corners with 3 Mg and 9 Cd (Cd–Te–Cd 109 to 110°).", "The relaxed crystal is itself among the listed phases, one from Alexandria.", "No moments survive from a start with parallel spins.", "The band gap is direct, at Γ."]}, "run_times": {"relaxation_and_ground_state": ["The learned potential PET-MAD, first guess at the structure, which DFT may not use (10 atoms): 14 s on 4 vCPUs (AMD EPYC).", "r²SCAN+rVV10 single point, 3 runs (10 atoms): from 11 s (25 k-points) to 18 s (128 k-points) on 4 vCPUs (AMD EPYC), summing to 46 s.", "r²SCAN+rVV10 relaxation (10 atoms, 25 k-points, 5 steps): 17 s on 4 vCPUs (AMD EPYC).", "r²SCAN+rVV10 single point with band energies, 2 runs (10 atoms, 25 k-points): 15 s (bands at 35 k-points) and 15 s (bands at 7 k-points) on 4 vCPUs (AMD EPYC).", "r²SCAN+rVV10+SOC single point with band energies, 2 runs (10 atoms, 25 k-points): 11 s (bands at 8 k-points) and 18 s (with a search for the band edges over many further k-points) on 16 vCPUs (AMD EPYC).", "Together these used 15 vCPU-minutes."]}}